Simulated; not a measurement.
{"subject": "Diffusion of one Cu adatom on one layer of pseudomorphic Cu on Mo(110)", "series": ["Adatoms on one layer of pseudomorphic Cu on Mo(110), in which the adatom changes", "Cu adatoms on Mo(110), with a pseudomorphic cap beneath them, in which the cap changes"], "substrate": "The cell has Cu₁₆Mo₄₈ and one adatom, in 10.89 × 10.89 Å at 109°, and is 22.2 Å high. It was cut from the bcc crystal (a = 3.143 Å in r²SCAN+rVV10), with close-packed rows along x, and its lowest 32 atoms are held. The added element's arrangement is a chosen model, begun on the sites that continue the metal's own stacking, and wasn't compared with others, such as mixed, clustered or misfitted ones. The clean slab was relaxed in each semilocal method, also from one random shake, which found nothing lower by over 0.02 eV. No other reconstruction was tried, whatever the real face does.", "method": {"r²SCAN+rVV10": "Plane-wave PAW in the DFT code, with a cutoff of 450 eV (the middle of a smooth one), 3 × 3 k-points centred on Γ, Gaussian smearing of 0.15 eV extrapolated to zero, and a dipole correction. Sites and saddles were run without spin, unless a test of each found a lower magnetic state. Each site and saddle is converged to 0.03 eV/Å on DFT's own forces, and each saddle's DFT curvature along its path is negative or nearly zero, unless a doubt says otherwise. Forces had an SCF tolerance of 1e-6 eV an atom, which is looser than the default. Each energy had the default, and the program's search for lower electronic states.", "PBEsol": "Converged in the same way at its own lattice constant (-0.4%), with a cutoff of 420 eV. Its points began at r²SCAN+rVV10's, and it had no search of its own for other sites or paths.", "RPBE": "Converged in the same way at its own lattice constant (+1.0%), with a cutoff of 420 eV. Its points began at r²SCAN+rVV10's, and it had no search of its own for other sites or paths.", "search": "The learned potential PET-MAD-S v1.6.0, corrected to this case's 22 r²SCAN+rVV10 points, proposed the structures. From 6 unlike places it found 1 site and traced 2 paths between sites, and 6 exchanges with one surface atom, of which DFT followed the lowest if it came within about 0.6 eV of the hops. Every energy here is DFT's, but which sites a saddle joins, and the stability of each point in other directions, rest on that corrected potential.", "left_out": "The energies have no zero-point or thermal part, and no spin–orbit coupling. The cell is neutral, and the surface has no defects but those named."}, "known_errors": ["No measurement on a strained, capped, alloyed or partly covered metal was compared. Against 87 measured barriers on flat faces, mostly of metals, r²SCAN+rVV10's median error is 26% (0.08 eV), more often too high than too low, which misses our mark of 20%. Between cases that share an adatom or a substrate and differ by over 0.1 eV, it has the right order in 169 of 186 pairs, with a mean error of 47% of the mean difference. The measurements have errors too, and those of different laboratories sometimes differ severalfold. On the 67 that all three have, the median errors are 25% in r²SCAN+rVV10, 26% in PBEsol and 19% in RPBE.", "Against 26 measured adsorption energies of metal atoms, nearly all on metals, r²SCAN+rVV10's median error is 26% (0.53 eV; always guessing the measured median gives 15%), and it binds too strongly in 21. That misses our mark of 10%.", "A harder search from other starts, begun on another potential, was made for 24 random cases of this sort. It changed none of 31 barriers by over 0.03 eV, and 2 more had a value in only one of the searches. Rearranged structures are only met by chance, and it met one over 0.1 eV below the usual search's lowest in 1 of those cases. In one its lowest site was 1.6 eV (20%) higher.", "In 15 random cases on flat metals, two more layers with a finer k-mesh and more vacuum changed barriers by a mean of 0.01 eV (2% of their mean size) and at most 0.03 eV, and adsorption energies by a mean of 0.04 eV (1% or less of their mean size) and at most 0.14 eV. In 1 case the larger cell gave no barrier. In one more the two cells' lowest sites were unlike structures, 2.8 eV apart.", "In 11 random cases on flat metals, a wider cell changed barriers by a mean of 0.01 eV (3% of their mean size) and at most 0.07 eV, and adsorption energies by a mean of 0.04 eV (1% of their mean size) and at most 0.11 eV. In one more the two cells' lowest sites were unlike structures, 1.1 eV apart."], "meanings": "An adsorption energy is from the clean slab and the free atom, and is negative where the atom binds. A barrier for hopping is the highest saddle on the lowest route that was found from the adatom's lowest site to a copy of it, less that site's energy. A structure counts as rearranged, and not as a site, if an atom of the slab has left its place, or if the adatom lies over 2 Å below where it would touch the slab from above (by covalent radii). In an exchange the adatom takes a surface atom's place, and that atom becomes the adatom. Its barrier also counts from the lowest site.", "energies_eV": {"barrier for hopping, in the easiest direction": {"r²SCAN+rVV10": 0.451, "PBEsol": 0.428, "RPBE": 0.25}, "barrier for exchange with a surface atom": {"r²SCAN+rVV10": 0.117, "PBEsol": 0.139, "RPBE": 0.281}, "adsorption energy": {"r²SCAN+rVV10": -3.546, "PBEsol": -3.473, "RPBE": -2.485}}, "agreement_between_methods": ["The barrier for hopping spans 0.201 eV among these 3 methods, or 53% of their mean size.", "The adsorption energy spans 1.061 eV among these 3 methods, or 33% of their mean size.", "Of the easiest hop and exchange, the easiest hop is lower in RPBE, while exchange is lower in r²SCAN+rVV10 and PBEsol.", "They agree on the sign of each energy that more than one of them gives."], "rates_per_second": {"about": "At 25, 100, 250 and 400 °C, for crossing one copy of that saddle from the site that its barrier counts from, by transition-state theory with no tunnelling or recrossing. Every method takes r²SCAN+rVV10's prefactors, which treat the adatom alone, on a held slab, as a quantum harmonic oscillator. The prefactors haven't been checked against measurements, and an error of 0.1 eV in a barrier changes a rate 49-fold at 25 °C and 5.6-fold at 400 °C.", "hopping, in the easiest direction": {"prefactor": "4.8e12, 4.8e12, 4.7e12, 4.7e12 (from vibrations of 3.8, 4.8 and 6.0 THz at the site, and 4.8 and 4.8 THz across the saddle)", "r²SCAN+rVV10": "1.1e5, 3.9e6, 2.1e8, 2.0e9", "PBEsol": "2.8e5, 7.9e6, 3.6e8, 2.9e9", "RPBE": "2.9e8, 2.0e9, 1.9e10, 6.3e10", "fastest_over_slowest": "2.5e3, 5.2e2, 86, 32"}, "exchange with a surface atom": {"prefactor": "4.8e12, 4.8e12, 4.7e12, 4.7e12 (assumed to be that for hopping in the easiest direction, so these rates may be tenfold off or more)", "note": "The barrier is under 3 kT from 250 °C in r²SCAN+rVV10, and from 400 °C in PBEsol. The motion is then no longer by separate hops, and the rate is only a scale.", "r²SCAN+rVV10": "5.1e10, 1.3e11, 3.5e11, 6.3e11", "PBEsol": "2.2e10, 6.3e10, 2.2e11, 4.3e11", "RPBE": "8.6e7, 7.7e8, 9.3e9, 3.7e10", "fastest_over_slowest": "5.9e2, 1.6e2, 38, 17"}}, "routes_in_r²SCAN+rVV10": {"barrier for hopping, in the easiest direction": "Routes of this height span the whole plane. On the corrected potential one of them has 2 moves, of 2.2 and 0.7 Å, and advances by (-0.9, 2.6) Å.", "barrier for exchange with a surface atom": "On the corrected potential the Cu atom that is pushed out ends 3.1 Å from where the adatom was, along [001]."}, "sites_and_saddles_in_r²SCAN+rVV10": {"lowest site": {"place": "0.4 Å from a long bridge (the lattice's own site)", "nearest_neighbours_A": "2 Cu at 2.28, 1 Cu at 2.32, 1 Cu at 2.60, 1 Mo at 2.64", "height_over_the_clean_slab's_outermost_atom_A": 0.77, "most_displaced_atom_of_the_slab": "Cu, by 0.60 Å", "adatom's_Bader_charge_e": -0.15, "adatom's_Hirshfeld_moment_muB": 0.0, "change_in_the_work_function_eV": 0.08, "atoms_around_the_adatom_A": "Cu 0.00 0.00 0.00; Cu 1.76 1.27 -0.70; Cu -0.61 -2.09 -0.70; Cu -1.79 1.27 -0.76; Cu 2.04 -1.44 -0.72; Mo 0.29 -0.20 -2.62; Cu 0.37 3.58 -0.77; Cu -3.25 -1.54 -0.77; Mo -2.42 -0.20 -2.78; Mo -0.62 2.35 -2.78; Mo 3.02 -0.20 -2.76; Mo 1.20 -2.78 -2.76"}, "saddle of the hop": {"energy_over_the_lowest_site_eV": 0.451, "place": "a short bridge", "nearest_neighbours_A": "2 Cu at 2.28, 1 Cu at 2.70, 1 Cu at 2.74", "height_over_the_clean_slab's_outermost_atom_A": 1.53, "most_displaced_atom_of_the_slab": "Cu, by 0.34 Å", "adatom's_Bader_charge_e": -0.08, "adatom's_Hirshfeld_moment_muB": 0.0, "change_in_the_work_function_eV": 0.0, "adatom's_rough_share_of_the_motion_along_the_path": 0.94, "atoms_around_the_adatom_A": "Cu 0.00 0.00 0.00; Cu 0.65 -1.55 -1.55; Cu -0.70 1.52 -1.55; Cu 1.95 1.20 -1.43; Cu -1.99 -1.21 -1.43; Cu 3.21 -1.28 -1.51; Mo 1.33 -0.02 -3.56; Cu -3.26 1.27 -1.51; Mo -1.38 0.00 -3.56"}, "saddle of the exchange": {"energy_over_the_lowest_site_eV": 0.117, "nearest_neighbours_A": "1 Cu at 2.26, 1 Cu at 2.31, 1 Cu at 2.39, 1 Mo at 2.49, 1 Cu at 2.61", "height_over_the_clean_slab's_outermost_atom_A": 0.39, "most_displaced_atom_of_the_slab": "Cu, by 1.20 Å, with its neighbours 1 Cu at 2.26, 1 Cu at 2.31, 1 Cu at 2.39, 1 Mo at 2.49, 1 Cu at 2.61 Å", "adatom's_Bader_charge_e": -0.16, "adatom's_Hirshfeld_moment_muB": 0.0, "change_in_the_work_function_eV": 0.11, "adatom's_rough_share_of_the_motion_along_the_path": 0.38, "atoms_around_the_adatom_A": "Cu 0.00 0.00 0.00; Cu -0.46 -2.21 0.00; Cu -1.53 1.69 -0.34; Cu 1.78 1.56 -0.38; Mo 0.69 0.16 -2.39; Cu 2.34 -1.11 -0.35; Cu -2.79 -1.10 -0.35; Mo -2.04 0.20 -2.40; Mo -1.15 -2.37 -2.39; Mo -0.23 2.71 -2.36; Mo 1.58 -2.41 -2.40; Cu 1.08 -3.90 -0.34; Cu 0.72 4.04 -0.39; Mo 3.40 0.16 -2.36"}}, "clean_surface": {"work_function_eV": {"r²SCAN+rVV10": 4.4, "PBEsol": 4.45, "RPBE": 4.14}, "top_layer's_d_band_centre_from_the_Fermi_level_eV": {"r²SCAN+rVV10": {"Cu": -2.47}}}, "free_atom": {"moment_muB": {"r²SCAN+rVV10": 1.0, "PBEsol": 1.0, "RPBE": 1.0}}, "notes_on_the_results": {"doubts": ["At the lowest site the atom lies at least partly within the top layer, so it is no ordinary adatom, and a hop's barrier includes its climb out."]}, "run_times": ["r²SCAN+rVV10 relaxation of a bulk metal in the DFT code (1 atoms): 9 s on 8 vCPUs (AMD EPYC).", "r²SCAN+rVV10 relaxation of a clean slab (64 atoms): 375 s on 16 vCPUs (AMD EPYC).", "search for sites and paths on the learned potential PET-MAD-S v1.6.0 (65 atoms): 143 s on 8 vCPUs (AMD EPYC).", "r²SCAN+rVV10 single points that steer the search in the DFT code, 5 runs (65 atoms): 54 to 584 s each on 16 vCPUs (AMD EPYC, Intel Xeon).", "search for sites and paths on the learned potential PET-MAD-S v1.6.0, corrected to the DFT points so far, 4 runs (65 atoms): 145 to 611 s each on 8 vCPUs (AMD EPYC).", "r²SCAN+rVV10 points that settle a minimum, and its search for lower states, in the DFT code (65 atoms): 646 s on 16 vCPUs (AMD EPYC).", "r²SCAN+rVV10 points that settle a saddle, and its search for lower states, in the DFT code, 2 runs (65 atoms): 451 to 834 s each on 16 vCPUs (AMD EPYC, Intel Xeon).", "r²SCAN+rVV10 single point of a clean slab, with the search for lower states, in the DFT code (64 atoms): 405 s on 16 vCPUs (AMD EPYC).", "r²SCAN+rVV10 states of a free atom in the DFT code (1 atoms): 31 s on 8 vCPUs (AMD EPYC).", "r²SCAN+rVV10 single points for the adatom's vibrations in the DFT code, 2 runs (65 atoms): 200 to 402 s each on 16 vCPUs (AMD EPYC, Intel Xeon).", "PBEsol relaxation of a bulk metal in the DFT code (1 atoms): 7 s on 8 vCPUs (AMD EPYC).", "PBEsol relaxation of a clean slab, 2 runs (64 atoms): 21 to 232 s each on 16 vCPUs (AMD EPYC).", "PBEsol single point of a clean slab, with the search for lower states, in the DFT code (64 atoms): 183 s on 16 vCPUs (AMD EPYC).", "PBEsol states of a free atom in the DFT code (1 atoms): 11 s on 8 vCPUs (AMD EPYC).", "PBEsol points that settle a minimum, and its search for lower states, in the DFT code (65 atoms): 489 s on 16 vCPUs (Intel Xeon).", "PBEsol points that settle a saddle, and its search for lower states, in the DFT code, 2 runs (65 atoms): 212 to 231 s each on 16 vCPUs (AMD EPYC).", "RPBE relaxation of a bulk metal in the DFT code (1 atoms): 7 s on 8 vCPUs (AMD EPYC).", "RPBE relaxation of a clean slab, 2 runs (64 atoms): 26 to 214 s each on 16 vCPUs (AMD EPYC).", "RPBE single point of a clean slab, with the search for lower states, in the DFT code (64 atoms): 200 s on 16 vCPUs (AMD EPYC).", "RPBE states of a free atom in the DFT code (1 atoms): 11 s on 8 vCPUs (AMD EPYC).", "RPBE points that settle a minimum, and its search for lower states, in the DFT code (65 atoms): 429 s on 16 vCPUs (AMD EPYC).", "RPBE points that settle a saddle, and its search for lower states, in the DFT code, 2 runs (65 atoms): 374 to 500 s each on 16 vCPUs (Intel Xeon)."]}